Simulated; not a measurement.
{"formula": "C27H27NO4", "space_group": "P1", "property": "refractive index and optical absorption", "method": {"name": "r²SCAN+rVV10 by independent particles, moved to HSE06's gap, without excitons, local fields, phonons or spin–orbit coupling", "program": "dft", "known_error": "In our tests on three crystals of molecules or rare-gas atoms the refractive index was 6 to 9% too high, partly because their relaxed cells are denser than the measured ones."}, "notes": ["Local fields, which are strong in a molecule or a molecular ion, would lower the index most along its bonds, and can halve the birefringence, though they hardly changed a carbonate's.", "The onsets rest on HSE06's gap, which is too narrow in such crystals, and leave out excitons, which lower a real edge and so take back much of that error, or reverse it. In our two tests, that gap lay 0.3 and 0.4 eV above the measured edge of absorption.", "Coordinates of k are in the reciprocal axes of the conventional cell.", "The remaining notes are on the crystal's structure and ground state.", "In a crystal of molecules, the gap in r²SCAN+rVV10 was typically 35 to 45% narrower than by G₀W₀ in our tests."], "values": {"refractive_index_at_long_wavelengths": 1.75, "electronic_permittivity": 3.08, "refractive_index_at_589_nm": 1.79, "refractive_index_at_589_nm_by_polarisation": {"at 21° from b": 1.69, "at 12° from a": 1.82, "along c": 1.86}, "birefringence_at_long_wavelengths": 0.145, "birefringence_at_589_nm": 0.165, "abbe_number": 27, "onset_of_direct_absorption_at_1_per_μm_eV": 4.93, "onset_above_band_gap_eV": 0.05, "onset_of_direct_absorption_at_10_per_μm_eV": 4.98, "direct_absorption_at_589_nm_per_μm": 0, "efficiency_of_an_ideal_solar_cell_0.5_μm_thick_by_direct_absorption_percent": 0.0}, "structure": {"cell": {"a": 6.135, "b": 8.052, "c": 11.714, "alpha": 71.85, "beta": 83.71, "gamma": 68.13}, "sites": [["C", "1a", 0, 0, 0], ["C", "1a", 0.008, 0.054, 0.7773], ["C", "1a", 0.0475, 0.4219, 0.515], ["C", "1a", 0.0727, 0.4816, 0.9279], ["C", "1a", 0.057, 0.8841, 0.6221], ["C", "1a", 0.1047, 0.9461, 0.1118], ["C", "1a", 0.1355, 0.3397, 0.763], ["C", "1a", 0.1386, 0.4483, 0.057], ["C", "1a", 0.1324, 0.9632, 0.8998], ["C", "1a", 0.152, 0.9694, 0.6797], ["C", "1a", 0.1723, 0.8165, 0.5279], ["C", "1a", 0.3433, 0.8386, 0.127], ["C", "1a", 0.3702, 0.8528, 0.9172], ["C", "1a", 0.3703, 0.9826, 0.6401], ["C", "1a", 0.3874, 0.8325, 0.4886], ["C", "1a", 0.4732, 0.7891, 0.0303], ["C", "1a", 0.4854, 0.9161, 0.5454], ["C", "1a", 0.6677, 0.3903, 0.4277], ["C", "1a", 0.7103, 0.3325, 0.5504], ["C", "1a", 0.7132, 0.3826, 0.7905], ["C", "1a", 0.7365, 0.0128, 0.2426], ["C", "1a", 0.8127, 0.4685, 0.3476], ["C", "1a", 0.9003, 0.3475, 0.597], ["C", "1a", 0.9409, 0.2793, 0.7334], ["C", "1a", 0.937, 0.2417, 0.1462], ["C", "1a", 0.9703, 0.0378, 0.2064], ["C", "1a", 1.0033, 0.4833, 0.3919], ["H", "1a", 0.0152, 0.5617, 0.0892], ["H", "1a", 0.1196, 0.5423, 0.3304], ["H", "1a", 0.0847, 0.9879, 0.2847], ["H", "1a", 0.0967, 0.4864, 0.7119], ["H", "1a", 0.0916, 0.7519, 0.485], ["H", "1a", 0.2006, 0.4323, 0.5457], ["H", "1a", 0.2558, 0.2075, 0.9442], ["H", "1a", 0.3077, 0.2584, 0.7361], ["H", "1a", 0.3165, 0.4469, 0.0607], ["H", "1a", 0.4267, 0.7981, 0.2134], ["H", "1a", 0.4559, 0.044, 0.6825], ["H", "1a", 0.4784, 0.8138, 0.8438], ["H", "1a", 0.4794, 0.7784, 0.416], ["H", "1a", 0.5204, 0.3745, 0.3945], ["H", "1a", 0.5687, 0.3439, 0.777], ["H", "1a", 0.657, 0.702, 0.0408], ["H", "1a", 0.5973, 0.2704, 0.6114], ["H", "1a", 0.6525, 0.931, 0.5155], ["H", "1a", 0.6235, 0.0579, 0.1648], ["H", "1a", 0.6673, 0.533, 0.7479], ["H", "1a", 0.6422, 0.0949, 0.303], ["H", "1a", 0.7333, 0.3565, 0.8864], ["H", "1a", 0.7764, 0.5164, 0.2521], ["H", "1a", 0.7665, 0.8655, 0.2884], ["H", "1a", 0.8267, 0.8924, 0.8293], ["H", "1a", 0.8144, 0.0827, 0.9881], ["H", "1a", 0.8896, 0.8711, 0.6511], ["O", "1a", 0.144, 0.2689, 0.1347], ["O", "1a", 0.7548, 0.3641, 0.1042], ["O", "1a", 0.789, 0.0268, 0.7928], ["O", "1a", 0.9552, 0.6389, 0.866], ["N", "1a", 0.1572, 0.3305, 0.8875]], "relaxed_in": "r²SCAN+rVV10", "starting_structure": "a measured one from the Crystallography Open Database"}, "ground_state": {"method": "r²SCAN+rVV10", "program": "dft", "energy_above_hull_meV_per_atom": 172, "magnetic_order": "none"}, "notes_on_the_results": {"notes": ["Every transition is moved up by 0.78 eV, which makes the least direct gap 4.93 eV, as in HSE06. The band gap in HSE06 is 4.88 eV, and without phonons nothing is absorbed between the two.", "The transition across r²SCAN+rVV10's least direct gap, at the zone-boundary point k = (0.5, 0, 0), is weak: its Kane energy 2|p|²/m is 0.26 eV, as a mean over polarisations. The first transition at that point whose mean Kane energy is 1 eV or more lies 0.65 eV higher. But absorption is strong just above that gap, so the transition across the least direct gap doesn't describe the edge.", "Some polarisation reaches 1 per μm at 4.93 eV, and at 5.13 eV all of them do, a spread of 0.20 eV. The first polarisation lies at 31° from c and the last at 25° from b, 86° apart.", "Up to 12 eV, the mean ε₂, smoothed by 0.1 eV, has a peak of 6.4 at 6.1 eV.", "The remaining notes are on the crystal's structure and ground state.", "Its volume ends 7% smaller than in the measured structure from which it began. The calculation leaves out thermal and zero-point expansion."]}, "run_times": {"this_property": ["HSE06 single point with band energies (59 atoms, 18 k-points, bands at 8 k-points): 66 s on 32 vCPUs (Intel Xeon).", "r²SCAN+rVV10 single point with independent-particle optics (59 atoms, 40 k-points, 214 bands, k·p interpolation between the k-points): 67 s on 16 vCPUs (Intel Xeon).", "r²SCAN+rVV10 single point with independent-particle optics (59 atoms, 40 k-points, 1 k-point for the optics, 86 empty bands): 46 s on 16 vCPUs (Intel Xeon).", "Together these used 65 vCPU-minutes."]}}